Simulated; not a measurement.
{"material": "amorphous AlTaO₄ on InGaSb₂", "family": "amorphous insulators on silicon, germanium and other cubic channels", "design": {"channel": "InGaSb2", "host": "Ta", "guest": "Al", "share": 0.5, "nitrogen": 0}, "what": "one periodic stack of amorphous AlTaO₄ and InGaSb₂(001), with two interfaces", "formula": "Al29Ga24In24Ta29O128Sb40", "method": "A stack is periodic, with two abrupt interfaces on InGaSb₂(001), and has no native oxide, interlayer, hydrogen or fixed charge. Both of the channel's faces end in Ga and In. The insulator has just enough extra anions to take the electrons of the faces' cut bonds. The channel is an unstrained, ordered cell of eight atoms, and not a random alloy. The insulator was melted and quenched between the faces by the learned potential PET-MAD, with every mass set to 25 u, under restraints that keep the channel whole, its back bonds free of anions, the anions apart and the film unpolarised. Then r²SCAN relaxed it for up to about eight steps at one k-point, with the channel's inner planes held, and lined up the two sides by the potentials at their atoms. The insulator's edges are medians over 6 cells of the glass alone, which PET-MAD quenched and r²SCAN relaxed. They are from PBE0 with 1/ε∞ of exact exchange, in one snapshot of PET-MAD's zero-point and 300 K vibrations. The channel's edges are HSE06's at r²SCAN's lattice, with the valence edge raised as spin–orbit coupling raises r²SCAN's. The code is our DFT code, but for the channel's lattice and spin–orbit shift and the glass's ε∞, which are VASP's.", "check_against_measurements": {"summary": "This method failed its check, against internal photoemission from one group on 12 channels and photoemission from seven groups on silicon. Between channels, a change in the insulator's conduction edge over the channel's valence edge was 0.68 eV off (root mean square), where 0.5 was allowed and predicting no change gives 0.70. A change of insulator was 0.69 eV off for electrons, against 0.64, and 0.87 for holes, against 0.92. Without silica, both were about twice as far off as predicting no change. Against internal photoemission, the conduction edges of insulators other than silica lay 0.5 eV too low on silicon, on average, and 0.5 eV too high on germanium. Barriers for holes were 0.7 eV too high on average, and Al₂O₃'s and HfO₂'s on silicon 0.9 to 2.3 eV too high. Nine of the alloy channels weren't compared, SiGe among them. The channel's gap, which the barrier for electrons subtracts, is unchecked, as are the density, the permittivity and the bonds.", "properties": {}}, "caveats": ["The potential feels no long-range field, and it sets where the ions near the interface end up, and so the interface's dipole. Melting eight pairs again in r²SCAN moved their mean barriers by up to 0.7 eV, and the standard errors leave that out.", "A stack has a gap if r²SCAN gives it over 0.3 eV at its one k-point. The others are averaged in, and the mean is unsound if they are the majority.", "By our own rule, a cell is partly crystallised if its cations' strongest Bragg peak is over half a perfect crystal's. Glassy ones have 0.15 to 0.4 of it, and some lie between.", "The hybrid's gaps of these glasses can miss those of real films by about 2 eV either way. Silica's is 9.9 eV against a measured 8.9 (Afanas'ev and Stesmans, 2000)."], "caution": "Some of these results are doubtful; see the notes after them.", "this_stack": {"electron_barrier_ev": 2.745, "hole_barrier_ev": 3.496, "r2scan_gap_at_one_k_point_ev": 1.077}, "mean_of_all_stacks": {"electron_barrier_ev": 2.535, "hole_barrier_ev": 3.706, "percent_with_a_gap": 100.0}, "partly_crystallised": false, "strongest_bragg_peak_of_the_cations": 0.143, "mean_atom_of_the_channel_faces": {"bonds_to_insulator_anions": 2.062, "bonds_to_insulator_cations": 0.25, "bonds_along_the_face": 0.0, "share_with_under_four_bonds": 0.0}, "largest_force_left_ev_angstrom": 0.258, "quench_ps": 14.1, "structure_from_learned_potential": {"lattice_angstrom": [[12.697, 0.0, 0.0], [0.0, 12.697, 0.0], [0.0, 0.0, 34.41]], "sites_fractional": [["Ga", 0.9754, 0.0132, 0.4549], ["In", 0.27, 0.2451, 0.4505], ["Ga", 0.9866, 0.4927, 0.4565], ["In", 0.2603, 0.7605, 0.4566], ["Ga", 0.4784, 0.9557, 0.4643], ["In", 0.7927, 0.2846, 0.4664], ["Ga", 0.447, 0.4418, 0.4695], ["In", 0.7619, 0.7493, 0.4614], ["Sb", 0.1163, 0.3714, 0.414], ["Sb", 0.3988, 0.1071, 0.4132], ["Sb", 0.1102, 0.8824, 0.416], ["Sb", 0.3849, 0.6091, 0.42], ["Sb", 0.6092, 0.3654, 0.4226], ["Sb", 0.8703, 0.1397, 0.41], ["Sb", 0.6141, 0.8621, 0.4171], ["Sb", 0.8877, 0.6302, 0.4112], ["Ga", 0.0006, 0.2518, 0.3673], ["In", 0.2485, 0.9988, 0.3691], ["Ga", 0.0052, 0.755, 0.3682], ["In", 0.2484, 0.5002, 0.3695], ["Ga", 0.5048, 0.2471, 0.3701], ["In", 0.7421, 0.9962, 0.3698], ["Ga", 0.4969, 0.7413, 0.3704], ["In", 0.7419, 0.4961, 0.3723], ["Sb", 0.1164, 0.125, 0.3229], ["Sb", 0.3836, 0.375, 0.3229], ["Sb", 0.1164, 0.625, 0.3229], ["Sb", 0.3836, 0.875, 0.3229], ["Sb", 0.6164, 0.125, 0.3229], ["Sb", 0.8836, 0.375, 0.3229], ["Sb", 0.6164, 0.625, 0.3229], ["Sb", 0.8836, 0.875, 0.3229], ["Ga", 0.0, 0.0, 0.2767], ["In", 0.25, 0.25, 0.2767], ["Ga", 0.0, 0.5, 0.2767], ["In", 0.25, 0.75, 0.2767], ["Ga", 0.5, 0.0, 0.2767], ["In", 0.75, 0.25, 0.2767], ["Ga", 0.5, 0.5, 0.2767], ["In", 0.75, 0.75, 0.2767], ["Sb", 0.1164, 0.375, 0.2306], ["Sb", 0.3836, 0.125, 0.2306], ["Sb", 0.1164, 0.875, 0.2306], ["Sb", 0.3836, 0.625, 0.2306], ["Sb", 0.6164, 0.375, 0.2306], ["Sb", 0.8836, 0.125, 0.2306], ["Sb", 0.6164, 0.875, 0.2306], ["Sb", 0.8836, 0.625, 0.2306], ["Ga", 0.0, 0.25, 0.1845], ["In", 0.25, 0.0, 0.1845], ["Ga", 0.0, 0.75, 0.1845], ["In", 0.25, 0.5, 0.1845], ["Ga", 0.5, 0.25, 0.1845], ["In", 0.75, 0.0, 0.1845], ["Ga", 0.5, 0.75, 0.1845], ["In", 0.75, 0.5, 0.1845], ["Sb", 0.1164, 0.125, 0.1384], ["Sb", 0.3836, 0.375, 0.1384], ["Sb", 0.1164, 0.625, 0.1384], ["Sb", 0.3836, 0.875, 0.1384], ["Sb", 0.6164, 0.125, 0.1384], ["Sb", 0.8836, 0.375, 0.1384], ["Sb", 0.6164, 0.625, 0.1384], ["Sb", 0.8836, 0.875, 0.1384], ["Ga", 0.9978, 0.0027, 0.0919], ["In", 0.2544, 0.247, 0.091], ["Ga", 0.9968, 0.5028, 0.0935], ["In", 0.2459, 0.7572, 0.0925], ["Ga", 0.4992, 0.0033, 0.0899], ["In", 0.7437, 0.2555, 0.092], ["Ga", 0.5045, 0.4956, 0.0946], ["In", 0.7466, 0.7572, 0.093], ["Sb", 0.1235, 0.3871, 0.0498], ["Sb", 0.3813, 0.1283, 0.0388], ["Sb", 0.1211, 0.8867, 0.0445], ["Sb", 0.3916, 0.6284, 0.0541], ["Sb", 0.6108, 0.3803, 0.0445], ["Sb", 0.8847, 0.1347, 0.0488], ["Sb", 0.6258, 0.8865, 0.0453], ["Sb", 0.8868, 0.6352, 0.0489], ["Ga", 0.0253, 0.2454, 0.0089], ["In", 0.2271, 0.0236, 0.9914], ["Ga", 0.0382, 0.7265, 0.0062], ["In", 0.2587, 0.5151, 0.0068], ["Ga", 0.4638, 0.2858, 0.9952], ["In", 0.7589, 0.0158, 0.9989], ["Ga", 0.5122, 0.7411, 0.0093], ["In", 0.7627, 0.5026, 0.0028], ["O", 0.4946, 0.6637, 0.8979], ["Ta", 0.4451, 0.9053, 0.934], ["Ta", 0.8873, 0.8202, 0.9414], ["O", 0.9612, 0.0117, 0.5528], ["O", 0.7494, 0.161, 0.7341], ["O", 0.1387, 0.1309, 0.7816], ["O", 0.204, 0.2013, 0.503], ["Al", 0.4487, 0.0843, 0.5393], ["O", 0.9911, 0.2738, 0.6389], ["Al", 0.7285, 0.7523, 0.5682], ["Ta", 0.6509, 0.5369, 0.5194], ["O", 0.3065, 0.3896, 0.8959], ["O", 0.7376, 0.5195, 0.6666], ["O", 0.9785, 0.2804, 0.8198], ["O", 0.3515, 0.7572, 0.7589], ["Al", 0.1924, 0.9283, 0.9047], ["Ta", 0.8936, 0.7635, 0.7038], ["Ta", 0.6132, 0.5649, 0.7915], ["O", 0.3265, 0.3962, 0.5698], ["O", 0.9303, 0.861, 0.8105], ["O", 0.3659, 0.3866, 0.9789], ["O", 0.8053, 0.3093, 0.6749], ["O", 0.7905, 0.2112, 0.5196], ["O", 0.3639, 0.0578, 0.7922], ["O", 0.7227, 0.6247, 0.8186], ["O", 0.0918, 0.011, 0.9263], ["O", 0.0855, 0.0352, 0.7085], ["O", 0.1522, 0.3703, 0.6303], ["Ta", 0.9714, 0.4177, 0.8362], ["O", 0.6997, 0.5876, 0.8959], ["O", 0.0068, 0.5031, 0.7931], ["O", 0.2535, 0.8981, 0.7284], ["Al", 0.3825, 0.6347, 0.7794], ["O", 0.104, 0.5043, 0.9344], ["O", 0.0003, 0.8412, 0.6727], ["Al", 0.6283, 0.9783, 0.5511], ["O", 0.4775, 0.6982, 0.6137], ["Ta", 0.3135, 0.2745, 0.5393], ["Al", 0.4681, 0.1252, 0.6135], ["O", 0.8846, 0.9197, 0.4786], ["O", 0.4511, 0.9465, 0.7198], ["O", 0.9088, 0.4839, 0.9737], ["O", 0.6242, 0.3433, 0.724], ["O", 0.4783, 0.6626, 0.8183], ["Ta", 0.3969, 0.714, 0.8624], ["O", 0.9301, 0.0671, 0.7613], ["O", 0.0956, 0.7081, 0.8065], ["Ta", 0.2359, 0.079, 0.8175], ["O", 0.0139, 0.1147, 0.4905], ["Ta", 0.854, 0.1309, 0.5569], ["O", 0.7152, 0.4198, 0.9544], ["O", 0.5466, 0.2499, 0.9471], ["Ta", 0.4153, 0.6198, 0.6523], ["O", 0.4728, 0.5535, 0.7584], ["O", 0.0132, 0.7379, 0.95], ["Al", 0.696, 0.1243, 0.8351], ["O", 0.3724, 0.0397, 0.6325], ["O", 0.8792, 0.5972, 0.5723], ["Ta", 0.6266, 0.688, 0.9265], ["Al", 0.8008, 0.5763, 0.8604], ["Al", 0.9267, 0.1848, 0.8543], ["O", 0.1543, 0.652, 0.989], ["O", 0.6189, 0.1095, 0.8762], ["O", 0.915, 0.4962, 0.8869], ["O", 0.1769, 0.9338, 0.7993], ["O", 0.2097, 0.344, 0.7057], ["O", 0.31, 0.5326, 0.635], ["O", 0.217, 0.7882, 0.9201], ["Al", 0.6315, 0.2157, 0.7503], ["O", 0.5828, 0.8317, 0.925], ["O", 0.8503, 0.4409, 0.7416], ["O", 0.0732, 0.695, 0.5912], ["O", 0.3335, 0.366, 0.4882], ["O", 0.5056, 0.0328, 0.9436], ["O", 0.8194, 0.4368, 0.8314], ["O", 0.0015, 0.2899, 0.9572], ["O", 0.8965, 0.4022, 0.4837], ["O", 0.0287, 0.244, 0.7173], ["O", 0.6555, 0.5301, 0.7405], ["Al", 0.9902, 0.0025, 0.8883], ["O", 0.4084, 0.183, 0.5075], ["O", 0.0065, 0.5587, 0.5045], ["Ta", 0.1844, 0.5978, 0.8351], ["O", 0.242, 0.2229, 0.8391], ["O", 0.334, 0.1454, 0.7156], ["O", 0.8846, 0.0936, 0.6751], ["O", 0.4268, 0.8254, 0.9789], ["O", 0.9632, 0.0543, 0.84], ["O", 0.5515, 0.1302, 0.6544], ["O", 0.7686, 0.7381, 0.9417], ["Al", 0.6074, 0.1152, 0.9256], ["Ta", 0.9974, 0.7719, 0.8441], ["O", 0.3585, 0.8872, 0.4811], ["Ta", 0.2597, 0.9751, 0.6051], ["O", 0.0356, 0.3408, 0.8847], ["O", 0.9354, 0.6546, 0.7361], ["O", 0.7518, 0.7315, 0.6976], ["O", 0.0205, 0.8125, 0.5288], ["O", 0.7563, 0.0235, 0.8094], ["Ta", 0.5598, 0.0076, 0.6838], ["Al", 0.5269, 0.4622, 0.7239], ["O", 0.1069, 0.1388, 0.9866], ["O", 0.0956, 0.7975, 0.7382], ["O", 0.6218, 0.8532, 0.5725], ["O", 0.5511, 0.0716, 0.5768], ["Ta", 0.6068, 0.3753, 0.9241], ["O", 0.0263, 0.4688, 0.7026], ["O", 0.5414, 0.0018, 0.5099], ["O", 0.8872, 0.692, 0.8635], ["O", 0.8067, 0.1742, 0.6049], ["O", 0.2662, 0.5691, 0.7907], ["O", 0.2251, 0.7615, 0.5147], ["O", 0.6936, 0.981, 0.6993], ["Al", 0.1314, 0.7621, 0.5541], ["O", 0.8935, 0.6797, 0.65], ["O", 0.7962, 0.2214, 0.848], ["Al", 0.3702, 0.8336, 0.7162], ["O", 0.3624, 0.311, 0.6464], ["O", 0.5047, 0.5312, 0.6794], ["O", 0.0668, 0.8763, 0.8744], ["O", 0.3717, 0.7318, 0.6832], ["O", 0.1556, 0.0638, 0.5903], ["Ta", 0.1702, 0.6542, 0.9313], ["O", 0.9963, 0.4048, 0.5695], ["O", 0.652, 0.3462, 0.8761], ["Ta", 0.9141, 0.4872, 0.5387], ["Al", 0.414, 0.0683, 0.7458], ["Al", 0.7565, 0.6521, 0.6558], ["O", 0.8749, 0.8964, 0.9859], ["O", 0.765, 0.003, 0.5481], ["O", 0.2778, 0.7492, 0.826], ["Al", 0.8683, 0.2115, 0.6482], ["Ta", 0.1932, 0.3165, 0.8767], ["O", 0.6904, 0.7202, 0.6199], ["O", 0.8834, 0.9192, 0.9027], ["O", 0.7611, 0.4491, 0.5362], ["Ta", 0.1199, 0.9016, 0.6951], ["O", 0.2262, 0.8516, 0.5752], ["Al", 0.2849, 0.4037, 0.6179], ["O", 0.5185, 0.4745, 0.5138], ["O", 0.3562, 0.9848, 0.5554], ["O", 0.646, 0.6447, 0.5535], ["Ta", 0.8242, 0.043, 0.7192], ["Al", 0.713, 0.3342, 0.8303], ["O", 0.0959, 0.658, 0.8787], ["Ta", 0.7506, 0.4169, 0.7044], ["Al", 0.0685, 0.1572, 0.9362], ["Al", 0.0487, 0.1278, 0.7443], ["O", 0.2958, 0.572, 0.9483], ["O", 0.499, 0.4716, 0.9237], ["O", 0.5921, 0.648, 0.9773], ["O", 0.1423, 0.4565, 0.8454], ["O", 0.546, 0.8949, 0.65], ["O", 0.7724, 0.7895, 0.5192], ["O", 0.6173, 0.435, 0.8107], ["O", 0.233, 0.0101, 0.8652], ["O", 0.6478, 0.2297, 0.8011], ["O", 0.2984, 0.9648, 0.9398], ["Ta", 0.8973, 0.8841, 0.5331], ["O", 0.2089, 0.906, 0.6515], ["O", 0.4267, 0.3644, 0.7283], ["Al", 0.887, 0.9923, 0.8038], ["O", 0.3931, 0.1913, 0.5777], ["O", 0.4066, 0.8517, 0.8818], ["O", 0.6877, 0.5987, 0.4735], ["O", 0.1784, 0.249, 0.5667], ["Al", 0.9613, 0.5224, 0.7447], ["O", 0.1732, 0.9897, 0.5168], ["O", 0.9912, 0.1991, 0.5641], ["Al", 0.9418, 0.6966, 0.6016], ["Al", 0.0649, 0.3004, 0.5928], ["Al", 0.575, 0.7963, 0.616], ["Ta", 0.0729, 0.3448, 0.6819], ["Ta", 0.1076, 0.1128, 0.5336], ["Ta", 0.3405, 0.2841, 0.6985], ["Ta", 0.204, 0.8111, 0.7765], ["Al", 0.2774, 0.8968, 0.5251], ["O", 0.8643, 0.8936, 0.7291], ["O", 0.292, 0.6064, 0.876], ["O", 0.9647, 0.1423, 0.9017], ["O", 0.5394, 0.1186, 0.7352], ["O", 0.8597, 0.8034, 0.5823], ["O", 0.7173, 0.1012, 0.9539], ["Al", 0.366, 0.4576, 0.9337], ["O", 0.1795, 0.2211, 0.9161], ["Ta", 0.9811, 0.4299, 0.9325]]}, "structure_after_r2scan": {"lattice_angstrom": [[12.697, 0.0, 0.0], [0.0, 12.697, 0.0], [0.0, 0.0, 34.41]], "sites_fractional": [["Ga", 0.9801, 0.0151, 0.4558], ["In", 0.2689, 0.2497, 0.4503], ["Ga", 0.989, 0.4927, 0.4562], ["In", 0.2632, 0.7629, 0.4566], ["Ga", 0.481, 0.9584, 0.4645], ["In", 0.793, 0.2861, 0.4671], ["Ga", 0.4495, 0.4419, 0.4692], ["In", 0.7624, 0.7502, 0.4616], ["Sb", 0.1158, 0.3708, 0.4136], ["Sb", 0.4002, 0.1106, 0.4143], ["Sb", 0.1121, 0.882, 0.4164], ["Sb", 0.3867, 0.611, 0.4204], ["Sb", 0.6106, 0.3642, 0.4229], ["Sb", 0.8719, 0.1408, 0.4109], ["Sb", 0.6141, 0.8617, 0.4172], ["Sb", 0.8904, 0.6323, 0.4119], ["Ga", 0.9998, 0.2505, 0.3667], ["In", 0.2502, 0.0003, 0.3697], ["Ga", 0.0067, 0.7562, 0.3678], ["In", 0.2498, 0.5017, 0.3698], ["Ga", 0.5054, 0.2473, 0.3698], ["In", 0.7429, 0.9973, 0.3704], ["Ga", 0.4968, 0.7415, 0.3701], ["In", 0.7428, 0.4978, 0.3732], ["Sb", 0.1164, 0.125, 0.3229], ["Sb", 0.3836, 0.375, 0.3229], ["Sb", 0.1164, 0.625, 0.3229], ["Sb", 0.3836, 0.875, 0.3229], ["Sb", 0.6164, 0.125, 0.3229], ["Sb", 0.8836, 0.375, 0.3229], ["Sb", 0.6164, 0.625, 0.3229], ["Sb", 0.8836, 0.875, 0.3229], ["Ga", 0.0, 0.0, 0.2767], ["In", 0.25, 0.25, 0.2767], ["Ga", 0.0, 0.5, 0.2767], ["In", 0.25, 0.75, 0.2767], ["Ga", 0.5, 0.0, 0.2767], ["In", 0.75, 0.25, 0.2767], ["Ga", 0.5, 0.5, 0.2767], ["In", 0.75, 0.75, 0.2767], ["Sb", 0.1164, 0.375, 0.2306], ["Sb", 0.3836, 0.125, 0.2306], ["Sb", 0.1164, 0.875, 0.2306], ["Sb", 0.3836, 0.625, 0.2306], ["Sb", 0.6164, 0.375, 0.2306], ["Sb", 0.8836, 0.125, 0.2306], ["Sb", 0.6164, 0.875, 0.2306], ["Sb", 0.8836, 0.625, 0.2306], ["Ga", 0.0, 0.25, 0.1845], ["In", 0.25, 0.0, 0.1845], ["Ga", 0.0, 0.75, 0.1845], ["In", 0.25, 0.5, 0.1845], ["Ga", 0.5, 0.25, 0.1845], ["In", 0.75, 0.0, 0.1845], ["Ga", 0.5, 0.75, 0.1845], ["In", 0.75, 0.5, 0.1845], ["Sb", 0.1164, 0.125, 0.1384], ["Sb", 0.3836, 0.375, 0.1384], ["Sb", 0.1164, 0.625, 0.1384], ["Sb", 0.3836, 0.875, 0.1384], ["Sb", 0.6164, 0.125, 0.1384], ["Sb", 0.8836, 0.375, 0.1384], ["Sb", 0.6164, 0.625, 0.1384], ["Sb", 0.8836, 0.875, 0.1384], ["Ga", 0.9984, 0.9987, 0.0916], ["In", 0.255, 0.2461, 0.0904], ["Ga", 0.997, 0.5027, 0.0936], ["In", 0.244, 0.758, 0.092], ["Ga", 0.4968, 0.0033, 0.0904], ["In", 0.742, 0.2567, 0.0921], ["Ga", 0.5025, 0.4974, 0.0936], ["In", 0.7474, 0.7565, 0.0928], ["Sb", 0.1201, 0.3838, 0.0484], ["Sb", 0.378, 0.1224, 0.0373], ["Sb", 0.1139, 0.8764, 0.0412], ["Sb", 0.3826, 0.6245, 0.052], ["Sb", 0.611, 0.3813, 0.0427], ["Sb", 0.8804, 0.13, 0.0494], ["Sb", 0.6205, 0.8842, 0.0461], ["Sb", 0.8881, 0.6337, 0.0476], ["Ga", 0.0196, 0.2393, 0.0094], ["In", 0.2201, 0.0162, 0.9903], ["Ga", 0.0329, 0.7158, 0.9996], ["In", 0.2546, 0.5072, 0.0033], ["Ga", 0.4663, 0.2797, 0.9956], ["In", 0.7471, 0.019, 0.0004], ["Ga", 0.5034, 0.7437, 0.0096], ["In", 0.7748, 0.4936, 0.0019], ["O", 0.4631, 0.654, 0.8996], ["Ta", 0.4358, 0.8998, 0.9312], ["Ta", 0.8621, 0.8173, 0.9381], ["O", 0.9647, 0.0127, 0.5527], ["O", 0.7473, 0.1673, 0.7354], ["O", 0.1392, 0.1339, 0.7787], ["O", 0.219, 0.1922, 0.5033], ["Al", 0.4547, 0.0853, 0.54], ["O", 0.99, 0.2797, 0.6392], ["Al", 0.7325, 0.7511, 0.5682], ["Ta", 0.6528, 0.5377, 0.5191], ["O", 0.3109, 0.3742, 0.8951], ["O", 0.7374, 0.5268, 0.6714], ["O", 0.9592, 0.2859, 0.812], ["O", 0.3327, 0.7566, 0.7607], ["Al", 0.1864, 0.9245, 0.9013], ["Ta", 0.9006, 0.7715, 0.7039], ["Ta", 0.5894, 0.5666, 0.7958], ["O", 0.3339, 0.3946, 0.5714], ["O", 0.9227, 0.873, 0.8121], ["O", 0.3633, 0.3734, 0.9787], ["O", 0.8043, 0.3178, 0.6765], ["O", 0.7982, 0.2107, 0.52], ["O", 0.3591, 0.0661, 0.793], ["O", 0.696, 0.6314, 0.8223], ["O", 0.0875, 0.0071, 0.9249], ["O", 0.0838, 0.0457, 0.7055], ["O", 0.1549, 0.3707, 0.6301], ["Ta", 0.9577, 0.4137, 0.8339], ["O", 0.6825, 0.5697, 0.8969], ["O", 0.0118, 0.5179, 0.7952], ["O", 0.2433, 0.8978, 0.7285], ["Al", 0.3606, 0.6323, 0.7815], ["O", 0.1071, 0.4671, 0.9239], ["O", 0.9973, 0.8511, 0.6692], ["Al", 0.6322, 0.9773, 0.5516], ["O", 0.4813, 0.698, 0.6159], ["Ta", 0.3211, 0.2749, 0.5399], ["Al", 0.472, 0.1219, 0.6144], ["O", 0.888, 0.9212, 0.4789], ["O", 0.444, 0.947, 0.7215], ["O", 0.9262, 0.4934, 0.9721], ["O", 0.6218, 0.3456, 0.7253], ["O", 0.4476, 0.6534, 0.8224], ["Ta", 0.3607, 0.7079, 0.8663], ["O", 0.9304, 0.0739, 0.7608], ["O", 0.0686, 0.7167, 0.8051], ["Ta", 0.2298, 0.0842, 0.8172], ["O", 0.0212, 0.1185, 0.4905], ["Ta", 0.8574, 0.1312, 0.5583], ["O", 0.7419, 0.403, 0.9528], ["O", 0.5494, 0.2493, 0.9465], ["Ta", 0.4151, 0.6218, 0.6542], ["O", 0.4572, 0.5597, 0.7587], ["O", 0.9848, 0.7418, 0.949], ["Al", 0.6974, 0.1319, 0.8364], ["O", 0.3825, 0.0304, 0.6337], ["O", 0.8808, 0.599, 0.5716], ["Ta", 0.6028, 0.6747, 0.9249], ["Al", 0.783, 0.5741, 0.8599], ["Al", 0.9272, 0.1965, 0.8597], ["O", 0.1397, 0.634, 0.9776], ["O", 0.6155, 0.1118, 0.8754], ["O", 0.9039, 0.4844, 0.8864], ["O", 0.1728, 0.936, 0.7993], ["O", 0.2087, 0.3464, 0.7058], ["O", 0.3105, 0.5346, 0.6358], ["O", 0.2275, 0.7602, 0.9106], ["Al", 0.6282, 0.2187, 0.7513], ["O", 0.566, 0.8198, 0.9201], ["O", 0.8512, 0.4454, 0.7445], ["O", 0.0772, 0.6939, 0.5909], ["O", 0.3352, 0.3671, 0.4888], ["O", 0.4935, 0.0297, 0.9386], ["O", 0.8045, 0.4462, 0.8291], ["O", 0.9857, 0.2809, 0.9579], ["O", 0.8997, 0.4022, 0.483], ["O", 0.0254, 0.2519, 0.7168], ["O", 0.6445, 0.531, 0.7457], ["Al", 0.9853, 0.9996, 0.8878], ["O", 0.4242, 0.191, 0.5097], ["O", 0.0092, 0.5578, 0.5042], ["Ta", 0.1493, 0.5888, 0.8277], ["O", 0.2264, 0.227, 0.8402], ["O", 0.3325, 0.1464, 0.7149], ["O", 0.8784, 0.1006, 0.6757], ["O", 0.4225, 0.8285, 0.9781], ["O", 0.9718, 0.0676, 0.8409], ["O", 0.5535, 0.1291, 0.6557], ["O", 0.7454, 0.7313, 0.9376], ["Al", 0.5978, 0.115, 0.9244], ["Ta", 0.9788, 0.7784, 0.846], ["O", 0.3603, 0.8896, 0.4807], ["Ta", 0.2661, 0.9756, 0.6047], ["O", 0.0045, 0.3145, 0.8793], ["O", 0.9333, 0.6578, 0.7359], ["O", 0.7588, 0.7424, 0.6967], ["O", 0.0242, 0.8131, 0.5288], ["O", 0.7605, 0.0348, 0.8101], ["Ta", 0.5549, 0.0061, 0.685], ["Al", 0.5215, 0.4669, 0.7262], ["O", 0.0987, 0.1316, 0.9867], ["O", 0.0781, 0.8089, 0.7361], ["O", 0.6259, 0.8528, 0.5735], ["O", 0.5561, 0.0717, 0.5774], ["Ta", 0.6182, 0.3746, 0.9264], ["O", 0.0286, 0.4753, 0.704], ["O", 0.5455, 0.0008, 0.5104], ["O", 0.8711, 0.6864, 0.8614], ["O", 0.8085, 0.1803, 0.6054], ["O", 0.2418, 0.5622, 0.7865], ["O", 0.229, 0.7626, 0.5148], ["O", 0.6878, 0.9845, 0.7029], ["Al", 0.1352, 0.7623, 0.554], ["O", 0.8999, 0.6788, 0.6502], ["O", 0.7944, 0.2306, 0.8508], ["Al", 0.3615, 0.8338, 0.7187], ["O", 0.3648, 0.3143, 0.6482], ["O", 0.5036, 0.5319, 0.6808], ["O", 0.072, 0.8727, 0.873], ["O", 0.3712, 0.7325, 0.6857], ["O", 0.1646, 0.0677, 0.5907], ["Ta", 0.1711, 0.6265, 0.9218], ["O", 0.9977, 0.405, 0.5693], ["O", 0.6425, 0.3438, 0.877], ["Ta", 0.9161, 0.4875, 0.5384], ["Al", 0.4104, 0.0713, 0.7465], ["Al", 0.7632, 0.6558, 0.657], ["O", 0.8515, 0.9024, 0.9798], ["O", 0.7685, 0.0033, 0.5491], ["O", 0.249, 0.7331, 0.8247], ["Al", 0.8661, 0.2196, 0.6492], ["Ta", 0.184, 0.3201, 0.8787], ["O", 0.6956, 0.7179, 0.62], ["O", 0.8851, 0.8995, 0.8936], ["O", 0.7638, 0.4493, 0.535], ["Ta", 0.1159, 0.9109, 0.693], ["O", 0.2297, 0.8523, 0.5756], ["Al", 0.2884, 0.4052, 0.6189], ["O", 0.5207, 0.4754, 0.5134], ["O", 0.3609, 0.9851, 0.5548], ["O", 0.6483, 0.6457, 0.553], ["Ta", 0.8199, 0.0485, 0.72], ["Al", 0.7034, 0.3404, 0.831], ["O", 0.0755, 0.6472, 0.8758], ["Ta", 0.7487, 0.4215, 0.7079], ["Al", 0.0547, 0.1496, 0.9373], ["Al", 0.0463, 0.1345, 0.7426], ["O", 0.2941, 0.5515, 0.9442], ["O", 0.5067, 0.4678, 0.9306], ["O", 0.5753, 0.6478, 0.9767], ["O", 0.1218, 0.4425, 0.8456], ["O", 0.5528, 0.892, 0.6516], ["O", 0.7752, 0.7906, 0.5193], ["O", 0.5968, 0.4362, 0.8145], ["O", 0.2296, 0.0136, 0.8645], ["O", 0.6465, 0.2347, 0.8019], ["O", 0.285, 0.9484, 0.9386], ["Ta", 0.9012, 0.885, 0.5334], ["O", 0.2101, 0.9101, 0.6511], ["O", 0.4245, 0.366, 0.7308], ["Al", 0.8914, 0.0077, 0.805], ["O", 0.3918, 0.1863, 0.5796], ["O", 0.3918, 0.8487, 0.8787], ["O", 0.6898, 0.5993, 0.4733], ["O", 0.1792, 0.2545, 0.5648], ["Al", 0.9615, 0.5284, 0.7454], ["O", 0.174, 0.9884, 0.5177], ["O", 0.9963, 0.197, 0.5656], ["Al", 0.9457, 0.6965, 0.6015], ["Al", 0.0668, 0.3017, 0.593], ["Al", 0.5803, 0.7945, 0.617], ["Ta", 0.0724, 0.3516, 0.6818], ["Ta", 0.1134, 0.115, 0.534], ["Ta", 0.3401, 0.2867, 0.6999], ["Ta", 0.1856, 0.8123, 0.7761], ["Al", 0.2802, 0.8983, 0.525], ["O", 0.866, 0.9007, 0.7288], ["O", 0.2607, 0.5831, 0.8716], ["O", 0.9444, 0.1283, 0.9062], ["O", 0.5359, 0.1212, 0.7369], ["O", 0.8633, 0.8035, 0.5824], ["O", 0.705, 0.095, 0.9534], ["Al", 0.3721, 0.4401, 0.9333], ["O", 0.16, 0.2222, 0.9164], ["Ta", 0.9708, 0.4169, 0.9309]]}, "definitions": "The barrier for holes is the channel's valence edge less the insulator's, and that for electrons is the insulator's conduction edge less the channel's. By our own rule, the glass's valence edge passes over one filled level for every 20 anions, which in oxides usually puts it 0.2 to 0.7 eV under the highest, and with nitrogen can put it further. Its conduction edge passes over up to as many empty levels that are spread over fewer than ten atoms.", "notes_on_the_results": {"caveats": ["The channel has next to no gap in this calculation, and any that the real one has would lower the barrier for electrons."]}, "run_times": ["r²SCAN and HSE06 on the channel's crystal in our DFT code (8 atoms): 296 s on 16 vCPUs (Intel Xeon).", "melt, quench and vibrations of the glass with PET-MAD, 6 runs (108 atoms): 1,697 to 1,790 s each on 4 vCPUs (AMD EPYC).", "r²SCAN relaxation of the glass in our DFT code, 6 runs (108 atoms): 125 to 575 s each on 16 vCPUs (AMD EPYC).", "levels of the glass in our DFT code, once with HSE06 and twice with dielectric-dependent PBE0, 6 runs (108 atoms): 189 to 618 s each on 16 vCPUs (AMD EPYC, Intel Xeon).", "melt and quench of the insulator on the channel with PET-MAD, 10 runs (274 atoms): 667 to 1,857 s each on 16 vCPUs (AMD EPYC, Intel Xeon).", "r²SCAN relaxation of the stack in our DFT code, 10 runs (274 atoms): 377 to 624 s each on 16 vCPUs (AMD EPYC, Intel Xeon)."]}